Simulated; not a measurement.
{"formula": "La5Sb3", "space_group": "P6_3/mcm", "property": "magnetic ground state among collinear orders", "method": {"name": "r²SCAN+rVV10", "program": "dft", "known_error": "On metals with no moment on V to Ni or in an f shell in our tests, it told rightly whether a magnet has a net moment or is an antiferromagnet in 4 of 7, gave moments to 7 of 18 that have no magnetic order, and made weak magnets' moments several times too large. Its competing phases and elements may have used one too. Put on one zero, their energies agreed within 0.13 meV per atom in nine of ten, but about one magnetic run in fifty ended in another state."}, "notes": ["The moments are spins alone, and a site's is that within a sphere whose radius is about 0.4 of its atom's shortest bond.", "A label such as La1 counts that element's sites, in the structure's order.", "The values with spin–orbit coupling rest on a further run, with no atom moved and the spins started along c. All the others leave it out."], "caution": "Some of these results are doubtful; see the notes after them.", "structure": {"cell": {"a": 9.542, "c": 6.631}, "sites": [["La", "4d", "1/3", "2/3", 0], ["La", "6g", 0.2549, 0, 0.25], ["Sb", "6g", 0.6167, 0, 0.25]], "relaxed_in": "r²SCAN+rVV10", "starting_structure": "a calculated one from the Materials Project"}, "values": {"magnetic_order": "ferromagnetic", "kind_of_order_is_decided_in_this_method": false, "net_moment_μB_per_formula_unit": 1.67, "magnetisation_T": 0.075, "site_moments_μB": {"La1": 0.29, "La2": 0.09}, "spin_polarisation_at_fermi_level_percent": -16, "with_spin_orbit": {"sizes_of_spin_moments_μB": {"La": {"from": 0.09, "to": 0.29}}, "net_spin_moment_μB_per_formula_unit": 1.73}, "without_it_on_the_same_k_points": {"sizes_of_spin_moments_μB": {"La": {"from": 0.09, "to": 0.29}}, "net_spin_moment_μB_per_formula_unit": 1.72}, "list_of_orders": [{"order": "spins opposed in 1/3 of the La1–La1 pairs at 5.51 Å", "energy_meV_per_magnetic_atom": -1.0}, {"order": "parallel spins", "energy_meV_per_magnetic_atom": 0}, {"order": "spins opposed in 2/3 of the La1–La1 pairs at 5.51 Å (0.2 μB on La)", "energy_meV_per_magnetic_atom": 2.3}, {"order": "spins opposed in all of the La1–La1 pairs at 5.51 Å (0.2 μB on La)", "energy_meV_per_magnetic_atom": 3.2}]}, "ground_state": {"method": "r²SCAN+rVV10", "program": "dft", "energy_above_hull_meV_per_atom": 12}, "notes_on_the_results": {"notes": ["By their coarse meshes of k-points, the list's energies can be several meV off.", "The polarisation is averaged over about 0.1 eV, and is negative since it favours the minority spin.", "Learned potentials relaxed some other structures of this formula and put them higher, and DFT didn't calculate them, so one may still be lower.", "The magnetic order is undecided, since the lowest states are too close to rank with confidence. One of them has opposed spins and no net moment, and the values are for another. DFT often gives a metal weak moments that the real one lacks, so this one's may not be real.", "This is the lowest state found from 14 collinear starts. The list's distances and energies, per magnetic atom, are from rougher runs with fewer k-points, on the structure relaxed from parallel spins. With the full k-points, and relaxed only where that promised a gain, the best other state lies 1.4 meV per magnetic atom higher. The list leaves out the state without moments, which lies at +17.4. The atoms that count as magnetic here are 2/5 of the La."]}}